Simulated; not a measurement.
{"formula": "Y2MgIr3Ge4", "space_group": "P-4m2", "property": "Mössbauer parameters", "of": {"nucleus": "193Ir"}, "method": {"name": "r²SCAN", "program": "dft", "known_error": "These runs use's own PAW data, which differ from the ground state's."}, "notes": ["Spin–orbit coupling is left out, which can move the gradients at and beside Ir. In our tests it moved some heavy elements' by next to nothing, and Bi's in Bi₂Se₃ by over half."], "caution": "Some of these results are doubtful; see the notes after them.", "structure": {"cell": {"a": 4.185, "c": 10.461}, "sites": [["Y", "2g", 0, 0.5, 0.2614], ["Mg", "1a", 0, 0, 0], ["Ir", "1b", 0.5, 0.5, 0], ["Ir", "2g", 0, 0.5, 0.624], ["Ge", "1c", 0.5, 0.5, 0.5], ["Ge", "1d", 0, 0, 0.5], ["Ge", "2g", 0, 0.5, 0.8543]], "relaxed_in": "r²SCAN", "starting_structure": "a calculated one from the Alexandria database"}, "values": {"sites": {"Ir1": {"isomer_shift_mm_per_s": -0.31, "quadrupole_splitting_mm_per_s": -0.82, "Vzz_1e21_V_per_m2": -5.3, "asymmetry": 0, "Vzz_axis": "along c"}, "Ir2": {"isomer_shift_mm_per_s": 0.76, "quadrupole_splitting_mm_per_s": 0.12, "Vzz_1e21_V_per_m2": 0.78, "asymmetry": 0.32, "Vzz_axis": "at right angles to c"}}, "mean_isomer_shift_mm_per_s": 0.4}, "ground_state": {"method": "r²SCAN", "program": "dft", "energy_above_hull_meV_per_atom": 91, "magnetic_order": "none"}, "notes_on_the_results": {"notes": ["The parameters are for atoms at rest. Velocities are for the γ ray of 73 keV. The splitting has the sign of eQVzz, for the ground level's tabulated quadrupole moment Q of +751 mb (Stone, IAEA, INDC(NDS)-0833, 2021). A site's number counts its element's sites in the structure's order.", "At Ir2, a coarser mesh of k-points changes the quadrupole splitting by 0.02 mm/s.", "By Löwdin's projections in the DFT code, Ir1's d orbitals hold 8.22 electrons, and dxy + dx²−y² − (dxz + dyz)/2 − dz² is +0.07, with z along the axis of Vzz; Ir2's d orbitals hold 8.15 electrons, and dxy + dx²−y² − (dxz + dyz)/2 − dz² is +0.04, with z along the axis of Vzz. These counts move charge from anions to cations, so they compare only between sites with like neighbours, and to about 0.03 electron. A positive imbalance makes Vzz more positive, but uneven p orbitals, which aren't counted, often outweigh it.", "The isomer shift is against Ir metal, from the density at the nucleus by a straight line that is fitted to the measured shifts of 7 sites. So few sites make the known error itself unsure, and five of them are complex ions, which we calculated in salts of our own choice."]}, "run_times": {"this_property": ["r²SCAN single point with electric field gradients (10 atoms, 2,250 k-points): 3.5 min on 4 vCPUs (Intel Xeon).", "r²SCAN single point with electric field gradients on a coarser k-mesh as a check (10 atoms, 968 k-points): 66 s on 4 vCPUs (Intel Xeon).", "r²SCAN single point (10 atoms, 486 k-points): 75 s on 4 vCPUs (Intel Xeon).", "Together these used 23 vCPU-minutes."]}}